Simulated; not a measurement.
{"formula": "SeICl", "space_group": "P1", "property": "effective masses", "method": {"name": "r²SCAN+rVV10 without spin–orbit coupling or phonons, as the bare bands' conductivity masses, averaged over each edge's carriers at 300 K", "program": "The DFT code and BoltzTraP2 26.3.1", "known_error": "In our tests against HSE06 with spin–orbit coupling, r²SCAN's mean masses were 8% off for the electrons of 12 semiconductors and 13% off for the holes of nine, which were mostly too light."}, "notes": ["A carrier's mass is the harmonic mean over directions.", "The distance to the next band is the least at one k-point, among the states within 0.1 eV of the edge.", "Spin–orbit coupling on its heavy atoms can change the masses markedly.", "Coordinates of k are in the reciprocal axes of the conventional cell."], "caution": "The crystal's structure or ground state is in some doubt; see the notes after the results.", "structure": {"cell": {"a": 5.619, "b": 6.479, "c": 5.993, "alpha": 81.5, "beta": 86.54, "gamma": 86.28}, "sites": [["Se", "1a", 0, 0, 0], ["Se", "1a", 0.1476, 0.3192, 0.0653], ["I", "1a", 0.239, 0.5446, 0.6745], ["I", "1a", 0.7592, 0.5326, 0.1685], ["Cl", "1a", 0.3658, 0.811, 0.2798], ["Cl", "1a", 0.7169, 0.1221, 0.769]], "relaxed_in": "r²SCAN+rVV10", "starting_structure": "a calculated one from the Open Quantum Materials Database"}, "values": {"electron_mass_mₑ": 0.68, "electron_masses_by_direction_mₑ": {"at 19° from [1−11]": 0.36, "at 7° from [10−1]": 0.67, "at 4° from [111]": 15}, "electron_density_of_states_mass_mₑ": 1.7, "effective_density_of_conduction_states_at_300_K_per_cm3": 5.6e+19, "conduction_bottom_at": "zone-boundary point k = (0.5, 0, 0.5)", "distance_to_the_next_conduction_band_eV": 1.06, "hole_mass_mₑ": 0.99, "hole_masses_by_direction_mₑ": {"at 13° from the normal to the ac plane": 0.53, "at 7° from [10−1]": 1.0, "at 12° from [101]": 5.2}, "hole_density_of_states_mass_mₑ": 1.3, "effective_density_of_valence_states_at_300_K_per_cm3": 3.6e+19, "valence_top_at": "zone-boundary point k = (0, 0.5, 0)", "distance_to_the_next_valence_band_eV": 0.83}, "ground_state": {"method": "r²SCAN+rVV10", "program": "dft", "energy_above_hull_meV_per_atom": 50, "magnetic_order": "none"}, "notes_on_the_results": {"notes": ["The remaining notes are on the crystal's structure and ground state.", "At its size, the gap in r²SCAN+rVV10 is typically 20 to 40% too narrow, by our tests, and can be under half the real one."]}, "run_times": {"this_property": ["r²SCAN+rVV10 single point with band energies, 5 runs (6 atoms, 48 k-points): from 11 s (bands at 127 k-points) to 19 s (bands at 320 k-points) on 16 vCPUs (Intel Xeon), summing to 71 s.", "BoltzTraP2, band interpolation and Boltzmann transport (6 atoms, 2 bands, 642 irreducible k-points): 7 s on 4 vCPUs (Intel Xeon).", "Together these used 19 vCPU-minutes."]}}